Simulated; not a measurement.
{"formula": "Y2NiAu3Ga4", "space_group": "P-4m2", "property": "electric field gradients and quadrupole couplings", "method": {"name": "r²SCAN", "program": "dft", "known_error": "In our tests on 74 crystals, 83 quadrupole couplings of various elements lay typically 10% from the measured ones, and within 25% four times in five, though small ones can be far off."}, "notes": ["Spin–orbit coupling is left out, which can move the gradients at and beside Au. In our tests it moved some heavy elements' by next to nothing, and Bi's in Bi₂Se₃ by over half."], "caution": "Some of these results are doubtful; see the notes after them.", "structure": {"cell": {"a": 4.17, "c": 10.766}, "sites": [["Y", "2g", 0, 0.5, 0.2382], ["Ni", "1a", 0, 0, 0], ["Au", "1b", 0.5, 0.5, 0], ["Au", "2g", 0, 0.5, 0.6436], ["Ga", "1c", 0.5, 0.5, 0.5], ["Ga", "1d", 0, 0, 0.5], ["Ga", "2g", 0, 0.5, 0.8749]], "relaxed_in": "r²SCAN", "starting_structure": "a calculated one from the Alexandria database"}, "values": {"sites": null}, "ground_state": {"method": "r²SCAN", "program": "dft", "energy_above_hull_meV_per_atom": 64, "magnetic_order": "none"}, "notes_on_the_results": {"notes": ["The gradients are for atoms at rest. Vzz is the tensor's principal value of largest size, in 10²¹ V/m², and η its asymmetry. C_Q is the size of eQVzz/h, for ¹⁹⁷Au, which has spin 3/2 and Q = +547 mb (Stone, IAEA, INDC(NDS)-0833, 2021). A site's number counts its element's sites in the structure's order. None is given as a value, since a gradient at Au didn't settle.", "The gradient at Au1 didn't settle, since its Vzz of about −0.38 changes by 0.37 on a coarser mesh of k-points.", "At Au2, Vzz = −2.76 along c (towards a neighbouring Ga) and η = 0.24, so ¹⁹⁷Au has C_Q = 36.5 MHz and its NQR line at 18.4 MHz.", "By Löwdin's projections, Au2's d orbitals hold 9.53 electrons, and dxy + dx²−y² − (dxz + dyz)/2 − dz² is +0.01, with z along the axis of Vzz. These counts move charge from anions to cations, so they compare only between sites with like neighbours, and to about 0.03 electron. A positive imbalance makes Vzz more positive, but uneven p orbitals, which aren't counted, often outweigh it.", "Vzz at other sites: Y +3.24, Ni −0.70, Ga1 −2.89, Ga2 −3.04, Ga3 +0.12. Vzz at Ni is unsure, since it changes much with the k-points.", "At another element's site that isn't called unsure, a coarser mesh of k-points may change the gradient by up to a quarter, or by 0.04 × 10²¹ V/m² where it is small."]}, "run_times": {"this_property": ["r²SCAN single point with electric field gradients (10 atoms, 2,250 k-points, 800 eV cutoff): 2.0 min on 16 vCPUs (AMD EPYC).", "r²SCAN single point with electric field gradients (10 atoms, 968 k-points, 800 eV cutoff): 3.2 min on 4 vCPUs (AMD EPYC).", "r²SCAN single point (10 atoms, 486 k-points): 57 s on 4 vCPUs (AMD EPYC).", "Together these used 49 vCPU-minutes."]}}